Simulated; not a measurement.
{"series": "A molecule breaks one of a surface atom's bonds (the etchant: H₂O; the surface: Si₀.₅Ge₀.₅(100)-(2×1), with one H on each dimer atom; the site: 5; the bond: to *Ge (a back bond); the atom's end groups: (OH); the atom's bonds to the solid: 3)", "what_changes": "the proton's relay", "about": "These values are gathered from the members' own records, and the series may have further members that aren't given here. A pair of members is compared in the methods that have both. The methods disagree on it if two put it in opposite orders, each by more than any stated margin, and it's otherwise too close to tell if one is within that margin. Signs are counted likewise. A percentage is null where the mean size is within the margin. Agreement between methods doesn't show that they're right.", "quantities": [{"quantity": "the barrier from the lowest earlier minimum on the surface to the saddle, in eV", "methods_and_checks": ["Plane-wave PAW DFT on slabs in VASP 6.6.1, with no zero-point terms. A learned potential proposed the structures, r²SCAN+rVV10 converged them, and any other method is a single point on those. Where 17 saddles from the same search were set against experiments, mostly for small molecules on silicon and metals, r²SCAN+rVV10's energy from the gas was off by 0.38 eV on average (70% of their mean size), and too low in 16. Against seven measured activation energies of eliminations from silanes, halodisilanes and germanes in the gas, r²SCAN+rVV10 with zero-point terms was off by 0.18 eV on average (8%), and missed our mark on the changes between like reactions (0.28 eV off, or about 100% of their mean size). On those molecules ωB97M-V (7%) and CCSD(T) (5%) met our marks. The highest step of one atom's removal didn't predict the measured activation energies of eight whole etches of Si and SiO₂, and missed our mark. Three of those, all by halogens or their atoms, had a stage for which no path to a stable product was found, and the other five were off by 0.8 eV on average (about 80%). These checks, and any counts of repeated searches, are from calculations in our DFT code, another code. The quickest 26 of 28 steps that were searched afresh in both codes had the same sort of outcome, though in one a search found only a part of the path. Their r²SCAN+rVV10 barriers and other energies differed by a mean 0.018 eV (under 2%), and by at most 0.05 eV but for two reaction energies (0.13 and 0.28 eV), whose searches probably found different products. The other 2 weren't compared. RPBE has no dispersion term, so can put a state that dispersion binds, as it does a large adsorbed molecule, far too high. The methods' agreement is therefore also counted without it. A value “on a cluster” is a hybrid's on the slab, corrected to the named method on a cluster that is cut from it, and so isn't independent of that hybrid's."], "members": [{"member": "H₂O", "note": "Its own record lists a doubt.", "r²SCAN+rVV10": 2.04, "HSE06-D3(BJ)": 2.21, "rev-vdW-DF2": 1.93, "RPBE": 2.09, "ωB97M-V on a cluster": 2.31}, {"member": "none", "note": "Its own record lists a doubt.", "r²SCAN+rVV10": 1.76, "HSE06-D3(BJ)": 1.91, "rev-vdW-DF2": 1.72, "RPBE": 1.82, "ωB97M-V on a cluster": 1.95}], "agreement": {"margin": 0.03, "all methods but RPBE and ωB97M-V on a cluster": {"on_each_member's_sign": {"agree": 2, "disagree": 0}, "on_each_pair's_order": {"agree": 1, "disagree": 0}}, "all methods": {"on_each_member's_sign": {"agree": 2, "disagree": 0}, "on_each_pair's_order": {"agree": 1, "disagree": 0}}, "HSE06-D3(BJ) against r²SCAN+rVV10": {"on_each_member's_sign": {"agree": 2, "disagree": 0}, "on_each_pair's_order": {"agree": 1, "disagree": 0}, "mean_difference": 0.16, "mean_absolute_difference_as_percent_of_the_mean_size": 8.4, "mean_absolute_difference_in_changes_between_members_as_percent_of_their_mean_size": 7.1}, "rev-vdW-DF2 against r²SCAN+rVV10": {"on_each_member's_sign": {"agree": 2, "disagree": 0}, "on_each_pair's_order": {"agree": 1, "disagree": 0}, "mean_difference": -0.075, "mean_absolute_difference_as_percent_of_the_mean_size": 3.9, "mean_absolute_difference_in_changes_between_members_as_percent_of_their_mean_size": 25.0}, "RPBE against r²SCAN+rVV10": {"on_each_member's_sign": {"agree": 2, "disagree": 0}, "on_each_pair's_order": {"agree": 1, "disagree": 0}, "mean_difference": 0.055, "mean_absolute_difference_as_percent_of_the_mean_size": 2.9, "mean_absolute_difference_in_changes_between_members_as_percent_of_their_mean_size": 3.6}, "ωB97M-V on a cluster against r²SCAN+rVV10": {"on_each_member's_sign": {"agree": 2, "disagree": 0}, "on_each_pair's_order": {"agree": 1, "disagree": 0}, "mean_difference": 0.23, "mean_absolute_difference_as_percent_of_the_mean_size": 12.1, "mean_absolute_difference_in_changes_between_members_as_percent_of_their_mean_size": 28.6}}}, {"quantity": "the largest rise on the whole way from the reactants to the products, any desorption included, in eV", "methods_and_checks": ["Plane-wave PAW DFT on slabs in VASP 6.6.1, with no zero-point terms. A learned potential proposed the structures, r²SCAN+rVV10 converged them, and any other method is a single point on those. Where 17 saddles from the same search were set against experiments, mostly for small molecules on silicon and metals, r²SCAN+rVV10's energy from the gas was off by 0.38 eV on average (70% of their mean size), and too low in 16. Against seven measured activation energies of eliminations from silanes, halodisilanes and germanes in the gas, r²SCAN+rVV10 with zero-point terms was off by 0.18 eV on average (8%), and missed our mark on the changes between like reactions (0.28 eV off, or about 100% of their mean size). On those molecules ωB97M-V (7%) and CCSD(T) (5%) met our marks. The highest step of one atom's removal didn't predict the measured activation energies of eight whole etches of Si and SiO₂, and missed our mark. Three of those, all by halogens or their atoms, had a stage for which no path to a stable product was found, and the other five were off by 0.8 eV on average (about 80%). These checks, and any counts of repeated searches, are from calculations in our DFT code, another code. The quickest 26 of 28 steps that were searched afresh in both codes had the same sort of outcome, though in one a search found only a part of the path. Their r²SCAN+rVV10 barriers and other energies differed by a mean 0.018 eV (under 2%), and by at most 0.05 eV but for two reaction energies (0.13 and 0.28 eV), whose searches probably found different products. The other 2 weren't compared. RPBE has no dispersion term, so can put a state that dispersion binds, as it does a large adsorbed molecule, far too high. The methods' agreement is therefore also counted without it. A value “on a cluster” is a hybrid's on the slab, corrected to the named method on a cluster that is cut from it, and so isn't independent of that hybrid's."], "members": [{"member": "H₂O", "note": "Its own record lists a doubt.", "r²SCAN+rVV10": 2.04, "HSE06-D3(BJ)": 2.21, "rev-vdW-DF2": 1.93, "RPBE": 2.09, "ωB97M-V on a cluster": 2.31}, {"member": "none", "note": "Its own record lists a doubt.", "r²SCAN+rVV10": 1.76, "HSE06-D3(BJ)": 1.91, "rev-vdW-DF2": 1.72, "RPBE": 1.82, "ωB97M-V on a cluster": 1.95}], "agreement": {"margin": 0.03, "all methods but RPBE and ωB97M-V on a cluster": {"on_each_member's_sign": {"agree": 2, "disagree": 0}, "on_each_pair's_order": {"agree": 1, "disagree": 0}}, "all methods": {"on_each_member's_sign": {"agree": 2, "disagree": 0}, "on_each_pair's_order": {"agree": 1, "disagree": 0}}, "HSE06-D3(BJ) against r²SCAN+rVV10": {"on_each_member's_sign": {"agree": 2, "disagree": 0}, "on_each_pair's_order": {"agree": 1, "disagree": 0}, "mean_difference": 0.16, "mean_absolute_difference_as_percent_of_the_mean_size": 8.4, "mean_absolute_difference_in_changes_between_members_as_percent_of_their_mean_size": 7.1}, "rev-vdW-DF2 against r²SCAN+rVV10": {"on_each_member's_sign": {"agree": 2, "disagree": 0}, "on_each_pair's_order": {"agree": 1, "disagree": 0}, "mean_difference": -0.075, "mean_absolute_difference_as_percent_of_the_mean_size": 3.9, "mean_absolute_difference_in_changes_between_members_as_percent_of_their_mean_size": 25.0}, "RPBE against r²SCAN+rVV10": {"on_each_member's_sign": {"agree": 2, "disagree": 0}, "on_each_pair's_order": {"agree": 1, "disagree": 0}, "mean_difference": 0.055, "mean_absolute_difference_as_percent_of_the_mean_size": 2.9, "mean_absolute_difference_in_changes_between_members_as_percent_of_their_mean_size": 3.6}, "ωB97M-V on a cluster against r²SCAN+rVV10": {"on_each_member's_sign": {"agree": 2, "disagree": 0}, "on_each_pair's_order": {"agree": 1, "disagree": 0}, "mean_difference": 0.23, "mean_absolute_difference_as_percent_of_the_mean_size": 12.1, "mean_absolute_difference_in_changes_between_members_as_percent_of_their_mean_size": 28.6}}}, {"quantity": "the saddle's energy from the gas, in eV", "methods_and_checks": ["Plane-wave PAW DFT on slabs in VASP 6.6.1, with no zero-point terms. A learned potential proposed the structures, r²SCAN+rVV10 converged them, and any other method is a single point on those. Where 17 saddles from the same search were set against experiments, mostly for small molecules on silicon and metals, r²SCAN+rVV10's energy from the gas was off by 0.38 eV on average (70% of their mean size), and too low in 16. Against seven measured activation energies of eliminations from silanes, halodisilanes and germanes in the gas, r²SCAN+rVV10 with zero-point terms was off by 0.18 eV on average (8%), and missed our mark on the changes between like reactions (0.28 eV off, or about 100% of their mean size). On those molecules ωB97M-V (7%) and CCSD(T) (5%) met our marks. The highest step of one atom's removal didn't predict the measured activation energies of eight whole etches of Si and SiO₂, and missed our mark. Three of those, all by halogens or their atoms, had a stage for which no path to a stable product was found, and the other five were off by 0.8 eV on average (about 80%). These checks, and any counts of repeated searches, are from calculations in our DFT code, another code. The quickest 26 of 28 steps that were searched afresh in both codes had the same sort of outcome, though in one a search found only a part of the path. Their r²SCAN+rVV10 barriers and other energies differed by a mean 0.018 eV (under 2%), and by at most 0.05 eV but for two reaction energies (0.13 and 0.28 eV), whose searches probably found different products. The other 2 weren't compared. RPBE has no dispersion term, so can put a state that dispersion binds, as it does a large adsorbed molecule, far too high. The methods' agreement is therefore also counted without it. A value “on a cluster” is a hybrid's on the slab, corrected to the named method on a cluster that is cut from it, and so isn't independent of that hybrid's."], "members": [{"member": "H₂O", "note": "Its own record lists a doubt.", "r²SCAN+rVV10": 1.01, "HSE06-D3(BJ)": 1.3, "rev-vdW-DF2": 1.02, "RPBE": 1.98, "ωB97M-V on a cluster": 1.4}, {"member": "none", "note": "Its own record lists a doubt.", "r²SCAN+rVV10": 1.26, "HSE06-D3(BJ)": 1.45, "rev-vdW-DF2": 1.26, "RPBE": 1.75, "ωB97M-V on a cluster": 1.47}], "agreement": {"margin": 0.03, "all methods but RPBE and ωB97M-V on a cluster": {"on_each_member's_sign": {"agree": 2, "disagree": 0}, "on_each_pair's_order": {"agree": 1, "disagree": 0}}, "all methods": {"on_each_member's_sign": {"agree": 2, "disagree": 0}, "on_each_pair's_order": {"agree": 0, "disagree": 1}}, "HSE06-D3(BJ) against r²SCAN+rVV10": {"on_each_member's_sign": {"agree": 2, "disagree": 0}, "on_each_pair's_order": {"agree": 1, "disagree": 0}, "mean_difference": 0.24, "mean_absolute_difference_as_percent_of_the_mean_size": 21.1, "mean_absolute_difference_in_changes_between_members_as_percent_of_their_mean_size": 40.0}, "rev-vdW-DF2 against r²SCAN+rVV10": {"on_each_member's_sign": {"agree": 2, "disagree": 0}, "on_each_pair's_order": {"agree": 1, "disagree": 0}, "mean_difference": 0.005, "mean_absolute_difference_as_percent_of_the_mean_size": 0.4, "mean_absolute_difference_in_changes_between_members_as_percent_of_their_mean_size": 4.0}, "RPBE against r²SCAN+rVV10": {"on_each_member's_sign": {"agree": 2, "disagree": 0}, "on_each_pair's_order": {"agree": 0, "disagree": 1}, "mean_difference": 0.73, "mean_absolute_difference_as_percent_of_the_mean_size": 64.3, "mean_absolute_difference_in_changes_between_members_as_percent_of_their_mean_size": 192.0}, "ωB97M-V on a cluster against r²SCAN+rVV10": {"on_each_member's_sign": {"agree": 2, "disagree": 0}, "on_each_pair's_order": {"agree": 1, "disagree": 0}, "mean_difference": 0.3, "mean_absolute_difference_as_percent_of_the_mean_size": 26.4, "mean_absolute_difference_in_changes_between_members_as_percent_of_their_mean_size": 72.0}}}, {"quantity": "the adsorption energy, in eV", "methods_and_checks": ["Plane-wave PAW DFT on slabs in VASP 6.6.1, with no zero-point terms. A learned potential proposed the structures, r²SCAN+rVV10 converged them, and any other method is a single point on those. Where 17 saddles from the same search were set against experiments, mostly for small molecules on silicon and metals, r²SCAN+rVV10's energy from the gas was off by 0.38 eV on average (70% of their mean size), and too low in 16. Against seven measured activation energies of eliminations from silanes, halodisilanes and germanes in the gas, r²SCAN+rVV10 with zero-point terms was off by 0.18 eV on average (8%), and missed our mark on the changes between like reactions (0.28 eV off, or about 100% of their mean size). On those molecules ωB97M-V (7%) and CCSD(T) (5%) met our marks. The highest step of one atom's removal didn't predict the measured activation energies of eight whole etches of Si and SiO₂, and missed our mark. Three of those, all by halogens or their atoms, had a stage for which no path to a stable product was found, and the other five were off by 0.8 eV on average (about 80%). These checks, and any counts of repeated searches, are from calculations in our DFT code, another code. The quickest 26 of 28 steps that were searched afresh in both codes had the same sort of outcome, though in one a search found only a part of the path. Their r²SCAN+rVV10 barriers and other energies differed by a mean 0.018 eV (under 2%), and by at most 0.05 eV but for two reaction energies (0.13 and 0.28 eV), whose searches probably found different products. The other 2 weren't compared. RPBE has no dispersion term, so can put a state that dispersion binds, as it does a large adsorbed molecule, far too high. The methods' agreement is therefore also counted without it. A value “on a cluster” is a hybrid's on the slab, corrected to the named method on a cluster that is cut from it, and so isn't independent of that hybrid's."], "members": [{"member": "H₂O", "note": "Its own record lists a doubt.", "r²SCAN+rVV10": -1.03, "HSE06-D3(BJ)": -0.91, "rev-vdW-DF2": -0.91, "RPBE": -0.11, "ωB97M-V on a cluster": -0.92}, {"member": "none", "note": "Its own record lists a doubt.", "r²SCAN+rVV10": -0.5, "HSE06-D3(BJ)": -0.46, "rev-vdW-DF2": -0.46, "RPBE": -0.07, "ωB97M-V on a cluster": -0.48}], "agreement": {"margin": 0.03, "all methods but RPBE and ωB97M-V on a cluster": {"on_each_member's_sign": {"agree": 2, "disagree": 0}, "on_each_pair's_order": {"agree": 1, "disagree": 0}}, "all methods": {"on_each_member's_sign": {"agree": 2, "disagree": 0}, "on_each_pair's_order": {"agree": 1, "disagree": 0}}, "HSE06-D3(BJ) against r²SCAN+rVV10": {"on_each_member's_sign": {"agree": 2, "disagree": 0}, "on_each_pair's_order": {"agree": 1, "disagree": 0}, "mean_difference": 0.08, "mean_absolute_difference_as_percent_of_the_mean_size": 10.5, "mean_absolute_difference_in_changes_between_members_as_percent_of_their_mean_size": 15.1}, "rev-vdW-DF2 against r²SCAN+rVV10": {"on_each_member's_sign": {"agree": 2, "disagree": 0}, "on_each_pair's_order": {"agree": 1, "disagree": 0}, "mean_difference": 0.08, "mean_absolute_difference_as_percent_of_the_mean_size": 10.5, "mean_absolute_difference_in_changes_between_members_as_percent_of_their_mean_size": 15.1}, "RPBE against r²SCAN+rVV10": {"on_each_member's_sign": {"agree": 2, "disagree": 0}, "on_each_pair's_order": {"agree": 1, "disagree": 0}, "mean_difference": 0.675, "mean_absolute_difference_as_percent_of_the_mean_size": 88.2, "mean_absolute_difference_in_changes_between_members_as_percent_of_their_mean_size": 92.5}, "ωB97M-V on a cluster against r²SCAN+rVV10": {"on_each_member's_sign": {"agree": 2, "disagree": 0}, "on_each_pair's_order": {"agree": 1, "disagree": 0}, "mean_difference": 0.065, "mean_absolute_difference_as_percent_of_the_mean_size": 8.5, "mean_absolute_difference_in_changes_between_members_as_percent_of_their_mean_size": 17.0}}}, {"quantity": "the reaction energy, in eV", "methods_and_checks": ["Plane-wave PAW DFT on slabs in VASP 6.6.1, with no zero-point terms. A learned potential proposed the structures, r²SCAN+rVV10 converged them, and any other method is a single point on those. Where 17 saddles from the same search were set against experiments, mostly for small molecules on silicon and metals, r²SCAN+rVV10's energy from the gas was off by 0.38 eV on average (70% of their mean size), and too low in 16. Against seven measured activation energies of eliminations from silanes, halodisilanes and germanes in the gas, r²SCAN+rVV10 with zero-point terms was off by 0.18 eV on average (8%), and missed our mark on the changes between like reactions (0.28 eV off, or about 100% of their mean size). On those molecules ωB97M-V (7%) and CCSD(T) (5%) met our marks. The highest step of one atom's removal didn't predict the measured activation energies of eight whole etches of Si and SiO₂, and missed our mark. Three of those, all by halogens or their atoms, had a stage for which no path to a stable product was found, and the other five were off by 0.8 eV on average (about 80%). These checks, and any counts of repeated searches, are from calculations in our DFT code, another code. The quickest 26 of 28 steps that were searched afresh in both codes had the same sort of outcome, though in one a search found only a part of the path. Their r²SCAN+rVV10 barriers and other energies differed by a mean 0.018 eV (under 2%), and by at most 0.05 eV but for two reaction energies (0.13 and 0.28 eV), whose searches probably found different products. The other 2 weren't compared. RPBE has no dispersion term, so can put a state that dispersion binds, as it does a large adsorbed molecule, far too high. The methods' agreement is therefore also counted without it. A value “on a cluster” is a hybrid's on the slab, corrected to the named method on a cluster that is cut from it, and so isn't independent of that hybrid's. A relay comes back unchanged, so it can't change this energy. Any differences here only show which forms of the surface and the product each case's search found."], "members": [{"member": "H₂O", "note": "Its own record lists a doubt.", "r²SCAN+rVV10": 0.51, "HSE06-D3(BJ)": 0.68, "rev-vdW-DF2": 0.58, "RPBE": 1.01, "ωB97M-V on a cluster": 0.57}, {"member": "none", "note": "Its own record lists a doubt.", "r²SCAN+rVV10": 0.51, "HSE06-D3(BJ)": 0.68, "rev-vdW-DF2": 0.57, "RPBE": 1.01, "ωB97M-V on a cluster": 0.55}], "agreement": {"margin": 0.03, "all methods but RPBE and ωB97M-V on a cluster": {"on_each_member's_sign": {"agree": 2, "disagree": 0}, "on_each_pair's_order": {"agree": 0, "disagree": 0, "too_close_to_tell": 1}}, "all methods": {"on_each_member's_sign": {"agree": 2, "disagree": 0}, "on_each_pair's_order": {"agree": 0, "disagree": 0, "too_close_to_tell": 1}}, "HSE06-D3(BJ) against r²SCAN+rVV10": {"on_each_member's_sign": {"agree": 2, "disagree": 0}, "on_each_pair's_order": {"agree": 0, "disagree": 0, "too_close_to_tell": 1}, "mean_difference": 0.17, "mean_absolute_difference_as_percent_of_the_mean_size": 33.3, "mean_absolute_difference_in_changes_between_members_as_percent_of_their_mean_size": null}, "rev-vdW-DF2 against r²SCAN+rVV10": {"on_each_member's_sign": {"agree": 2, "disagree": 0}, "on_each_pair's_order": {"agree": 0, "disagree": 0, "too_close_to_tell": 1}, "mean_difference": 0.065, "mean_absolute_difference_as_percent_of_the_mean_size": 12.7, "mean_absolute_difference_in_changes_between_members_as_percent_of_their_mean_size": null}, "RPBE against r²SCAN+rVV10": {"on_each_member's_sign": {"agree": 2, "disagree": 0}, "on_each_pair's_order": {"agree": 0, "disagree": 0, "too_close_to_tell": 1}, "mean_difference": 0.5, "mean_absolute_difference_as_percent_of_the_mean_size": 98.0, "mean_absolute_difference_in_changes_between_members_as_percent_of_their_mean_size": null}, "ωB97M-V on a cluster against r²SCAN+rVV10": {"on_each_member's_sign": {"agree": 2, "disagree": 0}, "on_each_pair's_order": {"agree": 0, "disagree": 0, "too_close_to_tell": 1}, "mean_difference": 0.05, "mean_absolute_difference_as_percent_of_the_mean_size": 9.8, "mean_absolute_difference_in_changes_between_members_as_percent_of_their_mean_size": null}}}]}